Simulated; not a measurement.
{"case": "Ga in place of Si at the interface of TiSi(001) on Si(111)", "method": "The results below are calculated by density functional theory, and not measured. Each follows the name of its functional. The learned potential PET-MAD relaxed 235 starting structures. From its lowest and displacements of the best, r²SCAN in our DFT code (PAW, 500 eV, Gaussian smearing of 0.1 eV) relaxed 20 to 0.02 eV/Å on a shifted 3×3 k-mesh, and gave the listed sites' values on 6×6. The slab has a dipole correction. Its two ends are held, at the distance that PET-MAD's relaxation or else the clean cell gave, unless r²SCAN's stress across it was over 0.3 GPa and so reset that. HSE06, also in our DFT code, ran on the whole cell at r²SCAN's structures. Its value is its difference from r²SCAN on 4×4, added to r²SCAN's. Taking that on 3×3 instead moves the energies and shifts that are given by up to 0.01 eV. For 1 of HSE06's sites our DFT code warned that a state with a gap or unpaired electrons might lie lower, which wasn't pursued. Band edges are the bulk crystal's in the same functional, placed in the cell by the potential at its atoms. For the lower density, only each region's lowest site, and any undistorted rival of a distorted one, were relaxed again by r²SCAN in a wider cell, with spin where they had it and values on 3×3. The meshes leave a change of under about 0.03 eV between the densities unresolved. A site has spin only where a moment is given. Nothing has spin–orbit coupling.", "check_against_measurements": "This method failed its check against measurements: r²SCAN missed 14 segregation and partition energies at silicides and germanides by 0.46 eV (root mean square), against 0.28 eV for guessing zero, though nearly all of those rest on one study each and about half weren't at equilibrium. Its shifts at the lowest site missed 22 measured changes in the effective barrier, mostly at unknown densities of dopant, by 0.26 eV, against 0.29 eV for guessing no change, and had the right sign for only 11 of the 15 that were 0.1 eV or more. No measurement tested the segregation energy from the semiconductor's interior, which site is lowest, the barriers themselves, or any value in HSE06 or at the lower density.", "numerical_checks": "In 24 cases at contacts, r²SCAN single points in VASP came within 0.08 eV of our DFT code's for one segregation energy each and any shift, and a finer k-mesh moved those by up to 0.04 eV. A longer search found no lower site for that energy but for a form of Se in Si that only a dense sheet can take. A slab thinner by a fifth moved four dopants' energies at one contact by up to 0.07 eV from the semiconductor's interior and 0.13 eV from the metal's.", "limits": "This is one ordered interface at 0 K, with one dopant atom in each cell. It has no steps, dislocations, vacancies, clusters or second phases, which can dominate a real sample, and nothing tests whether so much of the dopant would dissolve.", "interface": "Calculated figures here are r²SCAN's, unless another method is named. TiSi (FeB type, space group Pnma, with a = 6.51, b = 3.63 and c = 4.99 Å before straining) is laid with its (001) face on Si(111), and its [0 1 0] direction along the semiconductor's [1 0 −1]. The semiconductor has r²SCAN's own lattice, and the contact is strained to fit it, by +6.0% along that direction and +2.5% across it. That leaves it under a mean tension of 7.7 GPa, which a relaxed film lacks. That stress lowers a dopant's energy inside the contact by about 0.24 eV for each 5 Å³ that it adds, and does the opposite for one that shrinks the crystal. This orientation was picked because it fits a small cell, and needn't be the one in which a real film grows. The Si ends in a plane of 4 Si. The next plane has 2 Ti and 2 Si, and the one over it 2 Ti and 2 Si. The bonds from the semiconductor to the contact, up to 1.2 times the sum of the covalent radii, are 10 Si–Ti of 2.65 to 2.97 Å and 2 Si–Si of 2.34 Å. The slab has 29 Å of the semiconductor under 16 Å of the contact. The contact's far face is held on the strained crystal's sites, and is bare. Hydrogen closes every bond of the semiconductor's far face. The learned potential PET-MAD searched over where each crystal ends and how the two lie, with single atoms of Ti and Si added or removed, and r²SCAN relaxed 4 of its lowest structures. The lowest of those was taken. Short anneals with that potential then found no lower arrangement of the same atoms. The search may have missed a lower structure, and kept only abrupt ones, so any mixing or further reaction of the two crystals is left out. The structure wasn't compared with a measured one.", "definitions": "The segregation energy is that of the cell with Ga on the lowest site found at the interface, less that with it on the lowest found in one side's interior, both in place of Si. It is negative where the dopant prefers the interface, which reaches from about 4.4 Å under the boundary to 3.8 Å over it. The boundary is the height at which Si, below, meets TiSi. The energies in sites count from that lowest site at the interface. Every cell is neutral and has one dopant, so in an interior too the dopants form a sheet. Its carriers can pass to the other side, 1 to 2 nm away, so that reference isn't a bulk crystal's at a set Fermi level. The shift is the doped cell's barrier for electrons less the clean cell's, from the electrostatic potential at the deep atoms of each side, so that it includes any band bending in the first 1 to 2 nm. The barrier for holes changes by as much the other way. A barrier lies between the Fermi level and a band edge of bulk Si, and is negative where the Fermi level is in that band. Ga was also tried in place of Ti or as an interstitial, with DFT only where the potential put that near the lowest. Sites that replace different atoms are compared at the chemical potentials that the crystals Si and TiSi set.", "warnings": ["In r²SCAN the fit leaves TiSi under a mean tension of 7.7 GPa, which can move a misfitting dopant's energy there by tenths of an eV from a relaxed film's.", "Some of these results are doubtful; see the notes after them."], "dopant_density_in_1e14_per_cm2": 1.95, "segregation_energy_eV": {"from the interior of Si": {"r2SCAN": -0.86, "HSE06": -1.04}, "from the interior of TiSi": {"r2SCAN": -0.52, "HSE06": -0.54}}, "electron_barrier_shift_eV": {"r2SCAN": 0.37, "HSE06": 0.45}, "lowest_site_at_the_interface": {"relaxed_in": "r2SCAN", "place": "the second atomic layer of Si", "sort": "in place of Si", "height_over_the_boundary_A": -1.8, "neighbours": "4 Si at 2.37 to 2.48 Å and 1 Ti at 2.65 Å", "replaces_atom": 71}, "partition_energy_eV": {"inside TiSi less inside Si": {"r2SCAN": -0.34, "HSE06": -0.5}}, "barriers_eV": {"r2SCAN": {"clean": {"for electrons": 0.24, "for holes": 0.53}, "doped": {"for electrons": 0.61, "for holes": 0.16}}, "HSE06": {"clean": {"for electrons": 0.35, "for holes": 0.8}, "doped": {"for electrons": 0.8, "for holes": 0.35}}}, "at_a_lower_density_in_r2SCAN": {"dopant_density_in_1e14_per_cm2": 0.49, "segregation_energy_eV": {"from the interior of Si": -0.8, "from the interior of TiSi": -0.6}, "electron_barrier_shift_eV": 0.1, "neighbours_at_the_interface": "4 Si at 2.37 to 2.49 Å and 1 Ti at 2.64 Å"}, "sites": [{"relaxed_in": "r2SCAN", "place": "the interior of Si", "sort": "in place of Si", "height_over_the_boundary_A": -14.4, "neighbours": "4 Si at 2.37 to 2.39 Å", "replaces_atom": 36, "counts_as_the_interface": false, "energy_eV": {"r2SCAN": 0.86, "HSE06": 1.04}, "raises_the_upper_ends_levels_against_the_lowers_by_eV": {"r2SCAN": -0.61}}, {"relaxed_in": "r2SCAN", "place": "the sixth atomic layer of Si", "sort": "in place of Si", "height_over_the_boundary_A": -8.1, "neighbours": "4 Si at 2.35 to 2.39 Å", "replaces_atom": 40, "counts_as_the_interface": false, "energy_eV": {"r2SCAN": 0.77}, "raises_the_upper_ends_levels_against_the_lowers_by_eV": {"r2SCAN": -0.55}}, {"relaxed_in": "r2SCAN", "place": "the third atomic layer of Si", "sort": "in place of Si", "height_over_the_boundary_A": -4.2, "neighbours": "4 Si at 2.35 to 2.42 Å", "replaces_atom": 70, "counts_as_the_interface": true, "energy_eV": {"r2SCAN": 0.44, "HSE06": 0.52}, "electron_barrier_shift_eV": {"r2SCAN": 0.5, "HSE06": 0.7}}, {"relaxed_in": "r2SCAN", "place": "the second atomic layer of Si", "sort": "in place of Si", "height_over_the_boundary_A": -1.8, "neighbours": "4 Si at 2.37 to 2.48 Å and 1 Ti at 2.65 Å", "replaces_atom": 71, "counts_as_the_interface": true, "energy_eV": {"r2SCAN": 0.0, "HSE06": 0.0}, "electron_barrier_shift_eV": {"r2SCAN": 0.37, "HSE06": 0.45}}, {"relaxed_in": "r2SCAN", "place": "the first atomic layer of Si", "sort": "in place of Si", "height_over_the_boundary_A": -1.2, "neighbours": "4 Si at 2.40 to 2.41 Å and 2 Ti at 2.93 Å", "replaces_atom": 72, "counts_as_the_interface": true, "energy_eV": {"r2SCAN": 0.2}, "electron_barrier_shift_eV": {"r2SCAN": 0.28}}, {"relaxed_in": "r2SCAN", "place": "the first atomic layer of Si", "sort": "in place of Si", "height_over_the_boundary_A": -0.7, "neighbours": "3 Si at 2.42 to 2.48 Å and 2 Ti at 2.77 to 2.95 Å", "replaces_atom": 76, "counts_as_the_interface": true, "energy_eV": {"r2SCAN": 0.36}, "electron_barrier_shift_eV": {"r2SCAN": 0.2}}, {"relaxed_in": "r2SCAN", "place": "the second atomic layer of TiSi", "sort": "in place of Si", "height_over_the_boundary_A": 1.6, "neighbours": "2 Si at 2.58 Å and 6 Ti at 2.69 to 2.93 Å", "replaces_atom": 91, "counts_as_the_interface": true, "energy_eV": {"r2SCAN": 0.26}, "electron_barrier_shift_eV": {"r2SCAN": 0.02}}, {"relaxed_in": "r2SCAN", "place": "the interior of TiSi", "sort": "in place of Si", "height_over_the_boundary_A": 9.1, "neighbours": "2 Si at 2.50 to 2.51 Å and 7 Ti at 2.59 to 2.83 Å", "replaces_atom": 110, "counts_as_the_interface": false, "energy_eV": {"r2SCAN": 0.52, "HSE06": 0.54}}], "change_in_an_electrons_potential_energy": {"about": "In r²SCAN, with the dopant on that lowest site: the median over the other atoms in slices of 4 Å, against the deep atoms of Si.", "height_over_the_boundary_A": [-30, -27, -22, -18, -14, -10, -5, -1, 2, 6, 10, 14, 17], "eV": [0.0, 0.0, 0.0, 0.0, 0.0, 0.0, 0.01, -0.09, -0.32, -0.35, -0.36, -0.37, -0.37]}, "structures": {"about": "Cartesian positions in Å, both relaxed in r²SCAN. The doped one has the lowest site at the interface, and began from PET-MAD's relaxed structure. Atoms count from 1.", "cell": [[7.6993, 0.0, 0.0], [-3.8496, 6.6678, 0.0], [0.0, 0.0, 61.125]], "boundary_z": 38.04, "held_atoms": [1, 2, 8, 9, 15, 16, 22, 23, 29, 30, 31, 32, 119, 120, 121, 122, 137, 138, 139, 140], "clean": ["Si -1.911 3.332 7.995", "Si 0.014 4.444 8.755", "Si 0.013 4.444 11.110", "Si 1.937 5.555 11.896", "Si 1.936 5.555 14.253", "Si -3.839 6.666 15.039", "Si -3.840 6.666 17.397", "Si -3.835 6.666 7.995", "Si 1.939 1.110 8.755", "Si 1.938 1.110 11.110", "Si 3.862 2.221 11.897", "Si 3.861 2.221 14.253", "Si -1.914 3.333 15.040", "Si -1.915 3.333 17.397", "Si 1.939 3.333 7.995", "Si 3.864 4.444 8.755", "Si 3.862 4.443 11.110", "Si -1.913 5.555 11.896", "Si -1.914 5.555 14.253", "Si 0.011 6.666 15.040", "Si 0.010 6.666 17.397", "Si 0.014 6.666 7.995", "Si 5.788 1.110 8.754", "Si 5.787 1.110 11.109", "Si 0.012 2.221 11.896", "Si 0.011 2.221 14.253", "Si 1.935 3.333 15.039", "Si 1.934 3.333 17.397", "H -1.911 3.333 6.500", "H -3.835 6.666 6.500", "H 1.939 3.333 6.500", "H 0.014 6.666 6.500", "Si 1.934 1.110 18.183", "Si 1.933 1.110 20.540", "Si 3.857 2.221 21.327", "Si 3.856 2.220 23.685", "Si -1.919 3.334 24.468", "Si -1.919 3.334 26.824", "Si 0.005 4.440 27.617", "Si 0.004 4.436 29.976", "Si 1.928 5.563 30.738", "Si 0.009 4.444 18.184", "Si 0.008 4.444 20.542", "Si 1.932 5.556 21.327", "Si 1.931 5.556 23.684", "Si -3.844 6.666 24.474", "Si -3.844 6.665 26.832", "Si 1.929 1.114 27.612", "Si 1.929 1.118 29.968", "Si 3.854 2.213 30.777", "Si 5.783 1.110 18.183", "Si 5.782 1.110 20.540", "Si 0.007 2.221 21.327", "Si 0.006 2.220 23.685", "Si 1.931 3.334 24.468", "Si 1.930 3.334 26.824", "Si 3.854 4.440 27.617", "Si 3.854 4.436 29.976", "Si -1.921 5.563 30.738", "Si 3.859 4.444 18.184", "Si 3.858 4.444 20.541", "Si -1.917 5.556 21.327", "Si -1.918 5.556 23.684", "Si 0.006 6.666 24.474", "Si 0.005 6.665 26.832", "Si 5.779 1.114 27.612", "Si 5.779 1.118 29.968", "Si 0.004 2.213 30.777", "Si 1.928 5.552 33.089", "Si 3.853 6.650 33.889", "Si 3.854 6.508 36.248", "Si 1.929 1.112 36.905", "Si 3.853 2.230 33.144", "Si -1.921 3.356 33.908", "Si -1.919 3.413 36.254", "Si 0.005 4.318 37.330", "Si -1.921 5.552 33.089", "Si 0.003 6.650 33.889", "Si 0.005 6.508 36.248", "Si 5.778 1.112 36.905", "Si 0.004 2.230 33.144", "Si 1.928 3.356 33.908", "Si 1.931 3.412 36.254", "Si 3.854 4.318 37.329", "Ti 3.850 0.191 38.874", "Ti 1.938 0.978 41.368", "Ti 1.942 4.368 42.406", "Ti 3.853 3.527 39.925", "Si 0.012 5.848 41.343", "Si 1.928 2.022 39.066", "Si 1.931 5.351 39.881", "Si 3.861 2.545 42.335", "Ti 3.857 0.167 43.737", "Si 1.935 2.013 43.801", "Ti 0.000 0.191 38.874", "Ti 5.788 0.978 41.368", "Ti -1.908 4.368 42.406", "Ti 0.004 3.527 39.925", "Si 3.862 5.848 41.343", "Si 5.778 2.022 39.066", "Si -1.918 5.351 39.881", "Si 0.011 2.545 42.335", "Ti 0.007 0.167 43.737", "Si 5.784 2.013 43.801", "Ti 1.942 1.039 46.177", "Ti 1.941 4.378 47.307", "Ti 3.857 3.505 44.856", "Si 0.013 5.871 46.235", "Si 1.935 5.334 44.803", "Si 3.862 2.540 47.241", "Ti 3.855 0.166 48.613", "Ti 1.939 1.039 51.080", "Ti 1.932 4.351 52.161", "Ti 3.854 3.508 49.744", "Si 0.008 5.880 51.119", "Si 1.933 2.002 48.684", "Si 1.932 5.345 49.681", "Si 3.856 2.541 52.131", "Ti 3.848 0.161 53.492", "Ti 3.848 3.495 54.625", "Si 1.923 2.001 53.554", "Si 1.923 5.335 54.562", "Ti 5.791 1.040 46.176", "Ti -1.909 4.378 47.307", "Ti 0.008 3.505 44.856", "Si 3.863 5.871 46.235", "Si -1.915 5.334 44.803", "Si 0.012 2.540 47.241", "Ti 0.005 0.166 48.613", "Ti 5.789 1.039 51.080", "Ti -1.917 4.351 52.161", "Ti 0.005 3.508 49.744", "Si 3.858 5.880 51.119", "Si 5.782 2.002 48.684", "Si -1.917 5.345 49.681", "Si 0.007 2.541 52.131", "Ti -0.002 0.161 53.492", "Ti -0.002 3.495 54.625", "Si 5.773 2.001 53.554", "Si -1.926 5.335 54.562"], "doped": ["Si -1.911 3.332 7.960", "Si 0.014 4.444 8.719", "Si 0.014 4.441 11.074", "Si 1.938 5.552 11.862", "Si 1.937 5.550 14.219", "Si -3.837 6.661 15.006", "Si -3.838 6.659 17.363", "Si -3.835 6.666 7.960", "Si 1.939 1.110 8.719", "Si 1.939 1.107 11.074", "Si 3.863 2.218 11.863", "Si 3.862 2.216 14.220", "Si -1.913 3.328 15.006", "Si -1.913 3.326 17.364", "Si 1.939 3.333 7.960", "Si 3.864 4.444 8.720", "Si 3.863 4.441 11.075", "Si -1.911 5.552 11.862", "Si -1.912 5.550 14.219", "Si 0.012 6.661 15.006", "Si 0.012 6.659 17.364", "Si 0.014 6.666 7.960", "Si 5.788 1.110 8.719", "Si 5.788 1.107 11.075", "Si 0.013 2.218 11.862", "Si 0.013 2.216 14.219", "Si 1.937 3.328 15.007", "Si 1.936 3.326 17.365", "H -1.911 3.333 6.465", "H -3.835 6.666 6.465", "H 1.939 3.333 6.465", "H 0.014 6.666 6.465", "Si 1.935 1.102 18.150", "Si 1.935 1.101 20.507", "Si 3.859 2.211 21.293", "Si 3.858 2.209 23.649", "Si -1.918 3.322 24.435", "Si -1.920 3.320 26.791", "Si 0.007 4.426 27.572", "Si 0.007 4.419 29.924", "Si 1.920 5.544 30.701", "Si 0.011 4.436 18.153", "Si 0.010 4.435 20.511", "Si 1.935 5.547 21.297", "Si 1.934 5.546 23.655", "Si -3.842 6.655 24.448", "Si -3.842 6.654 26.809", "Si 1.932 1.103 27.589", "Si 1.930 1.105 29.948", "Si 3.856 2.200 30.760", "Si 5.786 1.102 18.150", "Si 5.785 1.101 20.508", "Si 0.010 2.211 21.297", "Si 0.009 2.209 23.655", "Si 1.935 3.322 24.436", "Si 1.935 3.320 26.792", "Si 3.857 4.427 27.591", "Si 3.856 4.423 29.953", "Si -1.908 5.544 30.702", "Si 3.861 4.437 18.151", "Si 3.860 4.435 20.510", "Si -1.916 5.547 21.297", "Si -1.917 5.546 23.655", "Si 0.008 6.657 24.444", "Si 0.007 6.656 26.803", "Si 5.781 1.103 27.589", "Si 5.782 1.106 29.948", "Si 0.006 2.210 30.754", "Si 1.931 5.538 33.050", "Si 3.857 6.632 33.824", "Ga 3.853 6.452 36.189", "Si 1.932 1.108 36.905", "Si 3.855 2.218 33.132", "Si -1.920 3.347 33.898", "Si -1.946 3.402 36.256", "Si 0.003 4.310 37.312", "Si -1.918 5.537 33.051", "Si 0.007 6.631 33.867", "Si 0.003 6.518 36.242", "Si 5.776 1.109 36.905", "Si 0.006 2.218 33.122", "Si 1.931 3.348 33.897", "Si 1.952 3.402 36.255", "Si 3.854 4.285 37.391", "Ti 3.855 0.194 38.852", "Ti 1.936 0.989 41.360", "Ti 1.936 4.376 42.398", "Ti 3.855 3.514 39.954", "Si 0.006 5.852 41.326", "Si 1.942 2.021 39.046", "Si 1.936 5.346 39.853", "Si 3.855 2.546 42.340", "Ti 3.854 0.164 43.731", "Si 1.929 2.015 43.799", "Ti 0.005 0.176 38.806", "Ti 5.773 0.991 41.359", "Ti -1.920 4.376 42.397", "Ti 0.005 3.520 39.923", "Si 3.855 5.865 41.320", "Si 5.772 2.023 39.045", "Si -1.921 5.347 39.854", "Si 0.006 2.550 42.328", "Ti 0.004 0.167 43.731", "Si 5.782 2.015 43.799", "Ti 1.935 1.042 46.173", "Ti 1.935 4.383 47.303", "Ti 3.854 3.508 44.854", "Si 0.009 5.874 46.229", "Si 1.932 5.337 44.796", "Si 3.858 2.543 47.236", "Ti 3.852 0.167 48.612", "Ti 1.935 1.043 51.078", "Ti 1.929 4.352 52.160", "Ti 3.852 3.509 49.743", "Si 0.005 5.882 51.118", "Si 1.930 2.004 48.681", "Si 1.929 5.347 49.678", "Si 3.854 2.542 52.130", "Ti 3.848 0.161 53.492", "Ti 3.848 3.495 54.625", "Si 1.923 2.001 53.555", "Si 1.923 5.335 54.562", "Ti 5.787 1.042 46.173", "Ti -1.914 4.383 47.304", "Ti 0.005 3.508 44.852", "Si 3.858 5.874 46.230", "Si -1.918 5.336 44.796", "Si 0.008 2.544 47.236", "Ti 0.003 0.167 48.611", "Ti 5.785 1.043 51.078", "Ti -1.921 4.351 52.160", "Ti 0.002 3.509 49.743", "Si 3.854 5.882 51.118", "Si 5.780 2.004 48.681", "Si -1.920 5.347 49.679", "Si 0.004 2.542 52.130", "Ti -0.002 0.161 53.492", "Ti -0.002 3.495 54.625", "Si 5.773 2.001 53.555", "Si -1.926 5.335 54.562"]}, "notes_on_the_results": {"warnings": ["On some of the other sites r²SCAN's Fermi level reaches a band edge, which limits their shifts."]}, "run_times": ["r²SCAN relaxation in our DFT code, 21 runs (140 atoms): 138 to 302 s each on 16 vCPUs (AMD EPYC).", "search of the dopant's sites with the learned potential PET-MAD (140 atoms): 536 s on 16 vCPUs (AMD EPYC).", "r²SCAN single point in our DFT code, 22 runs (140 atoms): 71 to 872 s each on 16 vCPUs (AMD EPYC).", "HSE06 single point in our DFT code, 10 runs (140 atoms): 194 to 449 s each on 32 vCPUs (AMD EPYC).", "r²SCAN relaxation in our DFT code, 4 runs (560 atoms): 638 to 1,339 s each on 60 vCPUs (Intel Xeon).", "r²SCAN single point in our DFT code, 4 runs (560 atoms): 340 to 1,942 s each on 60 vCPUs (AMD EPYC, Intel Xeon).", "r²SCAN band edges of a bulk crystal in our DFT code, 2 runs (2 atoms): 5 s each on 16 vCPUs (AMD EPYC).", "HSE06 band edges of a bulk crystal in our DFT code (2 atoms): 7 s on 16 vCPUs (AMD EPYC)."]}